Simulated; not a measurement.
{"formula": "TlBiCuCl6", "space_group": "C2", "property": "orbital make-up of the electronic states", "method": {"name": "r²SCAN+U+rVV10 (U = 3 eV on Cu), with Löwdin's projections of the states", "program": "our DFT code", "known_error": "In our tests on eleven compounds of Cr to Ni, VASP's U, which acts on other orbitals than our DFT code's, gave the d states 1 to 9 points more of the valence edge, in one made the lowest empty state another band's, and moved the d states' centre up by up to 0.4 eV and the anion's p down by up to 0.6 in the five where those were compared, while another choice of orbitals often changes a share by 10 to 60% of itself."}, "notes": ["Our DFT code projects the states on free atoms' orbitals, made orthogonal by Löwdin's method, and our own script averages over energy, so counts and shares are approximate.", "A shell's centre is the mean energy of the middle 80% of its filled states, over all its element's atoms, and its marks are the means around their 10% and 90% points. Its count includes its share of the bonds, so a formally empty shell has one too.", "Energies are from the valence-band top, and states are counted down to −12 eV, or −17 for Tl 6s, Tl 6p, Bi 6s, Bi 6p and Cl 3p. A shell may have gaps between its marks, so its centre is a mean and needn't be a level. Weight in a distant band can pull a mark far out, and the centre too.", "The U lowers the filled states of the shell that it acts on and raises the empty ones, so these figures depend on its size.", "The shares of the highest filled and the lowest empty state are means over any states that are degenerate with them. Those within 0.3 eV can differ, since a flatter band nearby can outweigh that state.", "The rest of the states lies in shells that aren't named, such as most elements' outer s, or in no orbital, as between the atoms. Most metals' empty p shells aren't projected on, so their neighbours' counts and shares take in part of that weight.", "These states are calculated without spin–orbit coupling, which would split Bi 6p and Tl 6p.", "The remaining notes are on the crystal's structure and ground state.", "In our tests on five chlorides and bromides, the gap in r²SCAN with a U was up to 1.5 eV too narrow.", "r²SCAN+U+rVV10 can choose the wrong magnetic order, or give one to a crystal that really has none.", "Where Cu is beyond divalent, the gap and the moments can be false: r²SCAN with a U gave both to LaCuO₃, whose films are paramagnetic metals (Wang et al., arXiv:2504.07369, 2025)."], "caution": "The crystal's structure or ground state is in some doubt; see the notes after the results.", "structure": {"cell": {"a": 6.94, "b": 11.356, "c": 6.706, "beta": 94.35}, "sites": [["Tl", "2a", 0, 0, 0], ["Bi", "2b", 0, 0.6653, 0.5], ["Cu", "2b", 0, 0.3231, 0.5], ["Cl", "4c", 0.1263, 0.4645, 0.7176], ["Cl", "4c", 0.1665, 0.1804, 0.6922], ["Cl", "4c", 0.1888, 0.8069, 0.7541]], "relaxed_in": "r²SCAN+U+rVV10 (U = 3 eV on Cu)", "starting_structure": "a calculated one from the Alexandria database"}, "values": {"filled_shells": {"Tl 6s": {"electrons_per_atom": 2.0, "centre_eV": -2.8, "lower_mark_eV": -4.8, "upper_mark_eV": -0.2}, "Tl 6p": {"electrons_per_atom": 0.7, "centre_eV": null, "lower_mark_eV": null, "upper_mark_eV": -1.2}, "Bi 6s": {"electrons_per_atom": 2.0, "centre_eV": -9.03, "lower_mark_eV": -13.0, "upper_mark_eV": -1.5}, "Bi 6p": {"electrons_per_atom": 1.8, "centre_eV": null, "lower_mark_eV": null, "upper_mark_eV": -2.3}, "Cu 3d": {"electrons_per_atom": 9.3, "centre_eV": -3.61, "lower_mark_eV": -5.0, "upper_mark_eV": -1.8}, "Cl 3p": {"electrons_per_atom": 5.5, "centre_eV": -2.06, "lower_mark_eV": -4.1, "upper_mark_eV": -0.7}}, "shares_within_0.3_eV_of_the_valence_band_top_percent": {"Cl 3p": 67, "Tl 6s": 21, "Bi 6s": 5, "Cu 3d": 5, "Tl 6p": 1, "Bi 6p": 1, "the rest": 1}, "shares_within_0.3_eV_of_the_conduction_band_bottom_percent": {"Cu 3d": 53, "Cl 3p": 40, "Tl 6s": 2, "Tl 6p": 1, "Bi 6p": 1, "the rest": 3}, "shares_of_the_highest_filled_state_percent": {"Cl 3p": 68, "Tl 6s": 18, "Bi 6s": 10, "Cu 3d": 1, "the rest": 2}, "shares_of_the_lowest_empty_state_percent": {"Cu 3d": 53, "Cl 3p": 39, "Tl 6p": 3, "Tl 6s": 1, "the rest": 3}}, "ground_state": {"method": "r²SCAN+U+rVV10", "program": "our DFT code", "energy_above_hull_meV_per_atom": 54, "magnetic_order": "antiferromagnetic"}, "notes_on_the_results": {"notes": ["Part of Tl 6p lies far down, among the s bands, which pull its lower mark down to −14.8 eV, and can pull its centre too, which comes out at −5.24 eV, so neither is given as a value.", "Part of Bi 6p lies far down, among the s bands, which pull its lower mark down to −14.4 eV, and can pull its centre too, which comes out at −4.75 eV, so neither is given as a value.", "The remaining notes are on the crystal's structure and ground state.", "The electrons with a U may settle in several states, and this is the lowest that a search found in this cell."]}, "run_times": {"this_property": ["Our DFT code, r²SCAN+U+rVV10 single point with density of states (18 atoms, 48 k-points, 405-point k-mesh for the density of states, spin-polarised): 4.5 min on 16 vCPUs (Intel Xeon)."]}}